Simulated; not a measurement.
{"step": "MoF5* + H* → MoF4* + HF*", "covered_by": "H*, 12 in the cell, or 10.7 a nm²", "face": "Mo(110)", "about": "Part of a network of reactions for the thermal atomic layer deposition of Mo on itself. The slab was cut from the crystal at rev-vdW-DF2's lattice (a = 3.149 Å), and is 6.7 Å thick, with its lowest 50% of atoms held. In rev-vdW-DF2's tests of this slab with Cl, CO and an adatom, a finer k-mesh than the energies' moved an energy of adsorption by up to 0.03 eV (1.5%), a wider cell (where the site was the same) by 0.02 eV (0.8%), and more held layers by 0.02 eV (0.9%), where the percentages are of those energies' mean size. ", "method": "Plane-wave PAW DFT in our DFT code. rev-vdW-DF2 made the structures and vibrations, from starts that learned potentials proposed, and r²SCAN+rVV10, optB88-vdW and RPBE are single points on those structures. optB88-vdW is close kin to rev-vdW-DF2, so their agreement shows little. RPBE has no dispersion, so it binds large fragments too weakly, to the slab and to each other. A star marks what is adsorbed. Energies are electronic, with no zero-point energy unless they say so. PET-MAD ran with D3 dispersion. The slab is Mo64, with its lowest 32 atoms held, in a cell of 1.12 nm² by 25 Å, with a dipole correction. Its k-mesh is 2×2 shifted for structures and 3×3 for energies, which are extrapolated from a Gaussian smearing of 0.2 eV. Each energy had a search for lower electronic states. rev-vdW-DF2's also tested for a magnet, and the other methods have spin only where it found one. In a bond or a structure the slab's atoms are marked (s) and the layer's (l), and z is from the slab's highest atom under the layer alone. Atoms count as bonded within 1.22 times the sum of their covalent radii plus 0.1 Å, and hollows of different stacking aren't told apart. Wavenumbers are with the slab held still, so by the reduced mass the stretch of a bond to one of its atoms is too low, by up to about half where that atom is much the lighter. The layer is held still too, so the stretch of a heavy atom's bond to one of its light atoms can be several times too low. The layer's copies are spectators, and whatever the equation names is added to them. Every structure has that same count, which stay whole on the slab but are arranged anew, and its energy is taken against the layer alone, as its own search arranged it, which needn't be the lowest way. What is added can squeeze the spectators into the rest of a small cell, which can cost more than on a wide face at this coverage. Only a metal atom that is added, bare or in a complex, may bond to spectators, and not if one of its ligands is their like. Any other bond to one counts as another species, and so as another step. Whether such a layer would form, or last at a process's temperature, isn't tested here. Each reactant and product is at its lowest found, in a cell of its own with the whole layer. But MoF5* was sought by landing the free molecule, so a lower form may lie behind a barrier. A path may pass through such a form, and the values still count from the given one.", "the_layer_alone_in_rev-vdW-DF2": {"copies_by_their_bonds": {"H to 3 Mo": 12}}, "search": "The learned potential PET-MAD began 36 scans and 80 guesses with the bonds half made, and refined the lowest. DFT tried 1 of its lowest paths, and a lower one may exist. Moves between sites, of the spectators too, are taken to be faster than the step.", "known_errors": ["Against 15 barriers of small molecules on Ru, Rh, Ir and NiAl, derived from measurements (three are those of functionals that match molecular beams, one of them RPBE), the mean absolute error was 0.41 eV (46% of the mean size) in rev-vdW-DF2, 0.50 (55%) in r²SCAN+rVV10, 0.35 (39%) in optB88-vdW and 0.16 (18%) in RPBE. On average rev-vdW-DF2 put the 7 from the gas 0.56 eV (77%) too low, the 5 splittings on the surface 0.29 eV (31%) too low and the 3 recombinations 0.28 eV (22%) too high. In rev-vdW-DF2, 29 differences between them of over 0.2 eV (0.87 on average) were 58% off, and 86% had the right sign. So rev-vdW-DF2 missed our pass mark (0.2 eV and 25%, with differences under 50% off and 85% right in sign). RPBE met it. Trends between faces are barely tested. No measured case had a halogen, a precursor or a large ligand, or was on Mo or a silicide.", "In all 26 whole reactions that were checked against tabulated enthalpies (of metal halides, carbonyls and RuO₄), all four methods put the way from the gaseous precursor to the film too far uphill, by a mean 1.6 to 1.9 eV a molecule (47% to 57% of the mean size). Their spread doesn't show this error, and how it's shared among the steps is unknown.", "That check is of clean faces. Among spectators only two values were checked, water's binding among O on Ru and CO's barrier to burning among O on Rh (with 0.44 of a layer, against the measured 0.5), and the mean absolute error was 0.18 eV (20% of the mean size) in rev-vdW-DF2, 0.33 (37%) in r²SCAN+rVV10, 0.18 (21%) in optB88-vdW and 0.27 (30%) in RPBE. These are too few for a pass.", "A lower arrangement may exist. A fragment that is no step's reactant has seldom had such a start.", "Of 161 random states and tops on covered faces, a search twice as long from another seed found one lower by over 0.1 eV for 29 (18%), by 1.12 eV at most, and only a higher one for 25. It found one for 1 of the 2 that had none.", "In 14 random cases with no spin in the narrower cells, VASP's r²SCAN+rVV10 gave the saddles' heights over their two ends within 0.008 eV of this program's on average (1.0% of their mean size), and 0.04 eV at worst."], "outcome": "On the lowest proposed path DFT couldn't converge this step's saddle, so the barrier is only an estimate, which may be too high or too low. The top is no stationary point: DFT relaxed it with its reacting coordinates held where PET-MAD's path was highest, and with springs on any other bond within the adsorbate that was about to part. ", "in_rev-vdW-DF2": {"apart": {"MoF5*": "Mo to 4 Mo; F to 1 Mo (×3); F to 2 Mo", "H*": "H to 3 Mo"}, "at_the_top": {"bonds_to_the_slab_Å": {"Mo1–Mo(s)": [2.59, 2.65, 2.94, 3.16], "F2–Mo(s)": [2.12, 2.45], "F3–Mo(s)": [2.2], "F5–Mo(s)": [2.21], "F6–Mo(s)": [2.3], "H7–Mo(s)": [2.02, 2.05, 2.1]}, "own_bonds_Å": {"Mo1–F3": 2.04, "Mo1–F4": 1.87, "Mo1–F5": 1.99, "Mo1–F6": 1.95}, "bader_charge_e": -1.81, "bader_charges_e": {"Mo1": 1.54, "F2": -0.67, "F3": -0.68, "F4": -0.59, "F5": -0.66, "F6": -0.65, "H7": -0.09}, "work_function_eV": {"the_layer_alone": 4.84, "with_it": 5.31}, "wavenumbers_cm-1": "341i 135i 73 90 116 142 151 169 185 213 223 239 259 287 453 511 516 554 643 737 855", "to_the_nearest_spectators_Å": ["F5–H(l) 2.26", "F6–H(l) 2.28", "F6–H(l) 2.31"], "structure_Å": "Mo1 0.00 0.00 2.15; F2 1.87 -3.08 1.58; F3 -1.44 -1.43 2.17; F4 1.20 -1.02 3.16; F5 1.24 1.56 2.30; F6 -1.51 1.22 2.31; H7 0.76 -2.51 1.09; Mo(s) 2.01 -1.20 0.02; Mo(s) 1.16 1.24 0.12; Mo(s) -0.68 -1.43 0.11; Mo(s) -1.59 1.25 0.01; Mo(s) 2.92 -3.89 -0.07; Mo(s) 0.08 -4.04 -0.04; H(l) 1.53 3.53 1.24; H(l) -1.14 3.10 1.07; H(l) -3.14 0.25 1.00"}}, "doubts": ["Some of these results are doubtful; see the notes after them."], "notes_on_the_results": {"doubts": ["In rev-vdW-DF2 2 of 5 starts of MoF5* didn't stay as they were. The lowest of those became MoF4* + F*, 0.18 eV below the given state, which may be short-lived.", "In rev-vdW-DF2 4 of 5 starts of MoF5* on the clean face didn't stay as they were. The lowest of those became MoF4* + F*, 0.76 eV below the given state, which may be short-lived.", "On PET-MAD 55 of 64 starts of MoF5* on the clean face broke up, so it may split as it lands. Its state is only the lowest that stayed whole."]}, "run_times": ["a search for a fragment's layers with the learned potential PET-MAD (90 atoms): 822 s on 16 vCPUs (AMD EPYC).", "anneals by molecular dynamics, and relaxations with a learned potential, and not DFT (76 atoms): 95 s on one shared H100.", "relaxations with a learned potential, and not DFT (76 atoms): 1 s on one shared H100.", "rev-vdW-DF2 relaxation of a slab in our DFT code, 4 runs (76 atoms): 32 to 35 s each on 16 vCPUs (AMD EPYC).", "rev-vdW-DF2 single point on a slab in our DFT code, with a search for lower electronic states, 4 runs (76 to 83 atoms): 19 to 391 s each on 16 vCPUs (AMD EPYC).", "a search for a fragment's poses with the learned potential PET-MAD (70 atoms): 391 s on 16 vCPUs (AMD EPYC).", "a search for a step's saddles with the learned potential PET-MAD, 2 runs (71 to 83 atoms): 2,507 to 4,726 s each on 16 vCPUs (AMD EPYC, Intel Xeon).", "a search for a fragment's poses among spectators with the learned potential PET-MAD (82 atoms): 624 s on 16 vCPUs (AMD EPYC).", "rev-vdW-DF2 search for a saddle and its ends in our DFT code, with the learned potential PET-MAD choosing the steps (83 atoms): 3,745 s on 16 vCPUs (AMD EPYC).", "r²SCAN+rVV10 single point on a slab in our DFT code, with a search for lower electronic states, 2 runs (76 to 83 atoms): 164 to 490 s each on 16 vCPUs (AMD EPYC, Intel Xeon).", "optB88-vdW single point on a slab in our DFT code, with a search for lower electronic states, 2 runs (76 to 83 atoms): 36 to 97 s each on 16 vCPUs (AMD EPYC).", "RPBE single point on a slab in our DFT code, with a search for lower electronic states, 2 runs (76 to 83 atoms): 33 to 42 s each on 16 vCPUs (AMD EPYC).", "rev-vdW-DF2 force constants of an adsorbate by finite differences in our DFT code, 2 runs (83 atoms): 301 to 441 s each on 16 vCPUs (AMD EPYC, Intel Xeon)."]}